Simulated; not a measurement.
{"fragment": "Al(CH3)I2", "formula": "AlCH3I2", "face": "D0₂₃-ZrAl₃(110)", "about": "Part of a network of reactions for the thermal atomic layer deposition of ZrAl3 on itself. The slab was cut from the crystal at rev-vdW-DF2's lattice (a = 4.007, c = 17.296 Å), and is 8.6 Å thick, with its lowest 57% of atoms held and Al outermost. In rev-vdW-DF2 it had the lowest surface energy of 26 endings of 5 low-index faces that aren't polar, each in its smallest cell, at chemical potentials midway between those of the film's equilibria with its two neighbouring solids. In rev-vdW-DF2's tests of this slab with Cl, CO and an adatom, a finer k-mesh than the energies' moved an energy of adsorption by up to 0.03 eV (1.9%), a wider cell (where the site was the same) by 0.01 eV (0.7%), and more held layers by 0.05 eV (3.6%), where the percentages are of those energies' mean size. The film is taken to be this form of the crystal, though it may grow in another, or be amorphous.", "method": "Plane-wave PAW DFT. rev-vdW-DF2 made the structures and vibrations, from starts that learned potentials proposed, and r²SCAN+rVV10, optB88-vdW and RPBE are single points on those structures. optB88-vdW is close kin to rev-vdW-DF2, so their agreement shows little, and RPBE has no dispersion, so it binds large fragments too weakly. A star marks what is adsorbed. Each fragment is alone in its cell on a clean face, where a film that grows is crowded and rough. Energies are electronic, with no zero-point energy unless they say so. The slab is Al66Zr18, with its lowest 48 atoms held, in a cell of 1.47 nm² by 25 Å, with a dipole correction. Its k-mesh is 2×2 shifted for structures and 3×3 shifted for energies, which are extrapolated from a Gaussian smearing of 0.2 eV. Each energy had a search for lower electronic states. rev-vdW-DF2's also tested for a magnet, and the other methods have spin only where it found one. Free molecules and solids were relaxed in rev-vdW-DF2 too, in cells and meshes of their own, and each method has one cutoff for them and the slab. Atoms count as bonded within 1.22 times the sum of their covalent radii plus 0.1 Å, and hollows of different stacking aren't told apart. Wavenumbers are with the slab held still, so by the reduced mass the stretch of a bond to one of its atoms is too low, by up to about half where that atom is much the lighter.", "search": "The learned potential PET-MAD relaxed 112 starts, which were made by docking it at random sites. It then tried 64 changes to the lowest. Another learned potential relaxed 144 more starts. DFT relaxed 5 of the proposed structures.", "known_errors": ["Against 9 binding energies of H, O and small molecules on Ru, Rh and Ir, derived from measurements, the mean absolute error was 0.33 eV (29% of the mean size) in rev-vdW-DF2, 0.49 (43%) in r²SCAN+rVV10, 0.33 (29%) in optB88-vdW and 0.29 (25%) in RPBE. In rev-vdW-DF2, all of them were too strong. RPBE's error is mostly that of NH₃ and two alkanes, which it binds too weakly or not at all. In rev-vdW-DF2, 7 differences between them of over 0.2 eV (0.61 on average) were 25% off, and 100% had the right sign. So rev-vdW-DF2 missed our pass mark (0.2 eV and 25%, with differences under 50% off and 85% right in sign). Trends between faces are barely tested. No measured case had a halogen, a precursor or a large ligand, or was on Mo or a compound.", "In all 26 whole reactions that were checked against tabulated enthalpies (of metal halides, carbonyls and RuO₄), all four methods put the way from the gaseous precursor to the film too far uphill, by a mean 1.6 to 1.9 eV a molecule (47% to 57% of the mean size). Their spread doesn't show this error, and how it's shared among the steps is unknown.", "A random 75 early fragments were searched again, about three times as hard and from another seed. In rev-vdW-DF2 that found a state over 0.1 eV lower (3% of a mean formation energy) in 6 of them, by at most 0.8 eV. The larger ones among them had had about 50 to 65 starts on PET-MAD, where later ones have 112."], "first_starts_that_became_something_else_on_PET-MAD": {"Al(CH3)I* + I*": 48, "Al(CH3)* + 2 I*": 5, "AlI2* + CH3*": 1}, "adsorption_energy_eV": {"reaction": "Al(CH3)I2(g) → Al(CH3)I2*", "rev-vdW-DF2": -2.0, "r²SCAN+rVV10": -2.08, "optB88-vdW": -1.98, "RPBE": -1.02, "range": "1.06 eV, 60% of their mean size (0.10 eV without RPBE)", "signs": "agree"}, "formation_energy_eV": {"reaction": "Al(solid) + CH4(g) + 2 HI(g) → Al(CH3)I2* + 1.5 H2(g)", "rev-vdW-DF2": -3.3, "r²SCAN+rVV10": -3.41, "optB88-vdW": -3.49, "RPBE": -2.26, "range": "1.23 eV, 39% of their mean size (0.19 eV without RPBE)", "signs": "agree"}, "desorption": {"about": "Whole, by detailed balance with an ideal gas, assuming that every collision sticks with no barrier, on 15 sites a nm². It may react sooner. The adsorbate's atoms vibrate harmonically on a rigid slab, with imaginary modes and those under 50 cm⁻¹ raised to that, which understates the entropy of what is loosely bound.", "°C": [200, 300, 400], "rev-vdW-DF2_zero_point_change_on_adsorbing_eV": 0.01, "free_energy_of_adsorption_at_10_Pa_eV": {"rev-vdW-DF2": [-0.6, -0.31, -0.03], "r²SCAN+rVV10": [-0.67, -0.39, -0.11], "optB88-vdW": [-0.57, -0.28, -0.01], "RPBE": [0.39, 0.67, 0.95]}, "log10_rate_constant_per_s": {"rev-vdW-DF2": [-2.7, 0.9, 3.3], "r²SCAN+rVV10": [-3.5, 0.2, 2.8], "optB88-vdW": [-2.4, 1.1, 3.6], "RPBE": [7.8, 9.5, 10.7], "range": [11.3, 9.3, 7.9], "range_without_RPBE": [1.1, 0.9, 0.8]}}, "in_rev-vdW-DF2": {"bonded": "Al to 3 Al and 1 Zr; I to 1 Al (×2)", "bonds_to_the_slab_Å": {"Al1–Al(s)": [2.8, 2.92, 3.12], "Al1–Zr(s)": [2.9], "I6–Al(s)": [2.76], "I7–Al(s)": [2.84]}, "own_bonds_Å": {"Al1–C2": 2.01, "C2–H3": 1.1, "C2–H4": 1.1, "C2–H5": 1.1, "Al1–I6": 2.86, "Al1–I7": 2.76}, "bader_charge_e": -0.98, "bader_charges_e": {"Al1": 1.19, "C2": -0.72, "H3": 0.02, "H4": -0.02, "H5": -0.01, "I6": -0.71, "I7": -0.72}, "work_function_eV": {"clean": 4.21, "with_it": 4.5}, "d_band_centre_of_the_bonded_atoms_when_clean_eV": 1.24, "largest_move_of_a_slab_atom_Å": 0.16, "wavenumbers_cm-1": "20 30 35 47 77 97 138 143 169 218 224 238 549 609 659 1167 1373 1390 2903 2969 2993", "poses_and_their_eV_above_it_on_the_structures_mesh": [["Al to 3 Al and 1 Zr; I to 1 Al (×2)", 0.0], ["Al to 4 Al and 1 Zr; I to 1 Al (×2)", 0.04]], "structure_Å": "Al1 0.00 0.00 1.39; C2 -1.72 -0.17 2.43; H3 -1.41 -0.10 3.48; H4 -2.48 0.61 2.28; H5 -2.19 -1.16 2.28; I6 1.22 -2.13 2.85; I7 0.71 2.39 2.57; Zr(s) 0.55 0.08 -1.46; Al(s) 1.11 -2.37 0.10; Al(s) -2.10 0.64 -0.35; Al(s) 0.00 2.70 -0.16"}, "doubts": ["Some of these results are doubtful; see the notes after them."], "notes_on_the_results": {"doubts": ["In DFT 3 of its 5 starts didn't stay whole, and the lowest of those became Al(CH3)I* + I*, so this minimum may be a high and short-lived one, whose energy is no guide to how strongly the face binds it."]}, "run_times": ["a search for a fragment's poses with the learned potential PET-MAD (91 atoms): 891 s on 16 vCPUs (Intel Xeon).", "relaxations with a learned potential, and not DFT (91 atoms): 27 s on one shared H100.", "rev-vdW-DF2 relaxation of a slab, 6 runs (84 to 91 atoms): 34 to 552 s each on 16 vCPUs (AMD EPYC, Intel Xeon).", "rev-vdW-DF2 single point on a slab, with a search for lower electronic states, 4 runs (84 to 91 atoms): 63 to 738 s each on 16 vCPUs (AMD EPYC, Intel Xeon).", "r²SCAN+rVV10 single point on a slab, with a search for lower electronic states, 2 runs (84 to 91 atoms): 99 to 162 s each on 16 vCPUs (AMD EPYC).", "optB88-vdW single point on a slab, with a search for lower electronic states, 2 runs (84 to 91 atoms): 43 to 56 s each on 16 vCPUs (AMD EPYC).", "RPBE single point on a slab, with a search for lower electronic states, 2 runs (84 to 91 atoms): 31 to 38 s each on 16 vCPUs (AMD EPYC).", "rev-vdW-DF2 force constants of an adsorbate by finite differences in the DFT code, 2 runs (91 atoms): 284 to 483 s each on 16 vCPUs (AMD EPYC, Intel Xeon)."]}